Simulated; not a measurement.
{"formula": "RbCeIn2Br6", "space_group": "R3", "property": "relaxed structure and formation energy", "method": {"name": "r²SCAN+U (U = 1 eV on Ce)", "program": "dft", "known_error": "On oxides and halides of Ce and uranium in our tests, it missed measured formation enthalpies by 0.04 eV per atom on average."}, "notes": ["A learned potential took the relaxation's first steps, and DFT finished it. No distortion of lower symmetry was looked for, except any that an order of spins or orbitals brings, so the crystal may be unstable against one.", "The hull is built from a list of measured and predicted phases of these elements, in the same method. Most of those were relaxed by a learned potential and then loosely by DFT, which in a few left the potential's cell as it was.", "The energies of the metals with a U, and of O₂, F₂ and Cl₂, each have a shift that is fitted to measured formation enthalpies.", "A label such as In1 counts that element's sites, in the structure's order.", "Our list of phases has no other structure of this formula, so none was compared.", "The electrons with a U may settle in several states, and this is the lowest that a search found in this cell. The moment on Ce is the spin alone, without the orbital moment, which opposes the spin and is usually larger.", "In our tests on UO₂, CeO₂ and CeF₃, the gap in r²SCAN+U was about 1 to 3 eV too narrow (against the measured gaps in Chen and Kaltsoyannis, J. Phys. Chem. C 126, 11426, 2022; Lukens et al., Chemical Science, 2023; and Itoh et al., Journal of Luminescence, 2009).", "r²SCAN+U can choose the wrong magnetic order, or give one to a crystal that really has none."], "caution": "Some of these results are doubtful; see the notes after them.", "structure": {"cell": {"a": 8.318, "c": 20.587}, "sites": [["Rb", "3a", 0, 0, 0], ["Ce", "3a", 0, 0, 0.4852], ["In", "3a", 0, 0, 0.2792], ["In", "3a", 0, 0, 0.7903], ["Br", "9b", 0.0122, 0.7371, 0.3917], ["Br", "9b", 0.0091, 0.3937, 0.2234]], "relaxed_in": "r²SCAN+U (U = 1 eV on Ce)", "before_relaxation": {"source": "a calculated one from the Alexandria database", "space_group": "R3", "cell": {"a": 8.285, "c": 21.508}, "sites": [["Rb", "3a", 0, 0, 0], ["Ce", "3a", 0, 0, 0.4891], ["In", "3a", 0, 0, 0.2892], ["In", "3a", 0, 0, 0.7974], ["Br", "9b", 0.0099, 0.7321, 0.4005], ["Br", "9b", 0.014, 0.3852, 0.2255]]}}, "values": {"formation_energy_eV_per_atom": -1.583, "energy_above_hull_meV_per_atom": 48, "band_gap_eV": 2.14, "gap_is_direct": true, "least_direct_gap_eV": 2.14, "density_g_per_cm3": 3.77, "volume_Å3_per_atom": 41.12, "magnetic_order": "ferromagnetic", "kind_of_order_is_decided_in_this_method": false, "net_moment_μB_per_formula_unit": 1.0, "dimensions_of_bonding": 3, "is_polar": true, "nearest_neighbours_Å": {"Ce–Br": 2.91, "In–Br": 3.22, "Rb–Br": 3.37}, "neighbours": {"Rb": "6 Br (3 at 3.37 and 3 at 3.47 Å) [RbBr₆ octahedron, angles 82 to 108°]", "Ce": "6 Br (3 at 2.91 and 3 at 2.95 Å) [CeBr₆ octahedron, angles 82 to 97°]", "In1": "6 Br (3 at 3.22 and 3 at 3.44 Å)", "In2": "6 Br (3 at 3.29 and 3 at 3.34 Å) [InBr₆ octahedron, angles 73 to 104°]", "Br1": "1 Ce at 2.95 Å, 2 In at 3.22 and 3.29 Å and 1 Rb at 3.37 Å", "Br2": "1 Ce at 2.91 Å, 2 In at 3.34 and 3.44 Å and 1 Rb at 3.47 Å"}, "lowest_mixture_of_other_formulas": [{"formula": "CeIn2Br5", "space_group": "Pnma", "share_of_atoms": 0.4, "formation_energy_eV_per_atom": -1.519, "structure_is_from": "Alexandria"}, {"formula": "Rb2CeBr5", "space_group": "Pnma", "share_of_atoms": 0.4, "formation_energy_eV_per_atom": -2.176, "structure_is_from": "the Materials Project"}, {"formula": "InBr", "space_group": "Cmcm", "share_of_atoms": 0.2, "formation_energy_eV_per_atom": -0.765, "structure_is_from": "the Materials Project"}], "energy_above_that_mixture_meV_per_atom": 48}, "notes_on_the_results": {"notes": ["Through its 6 Br, Ce shares a face with 1 In, edges with 3 In, and corners with 3 In. Through its 6 Br, In1 shares a face with 1 Ce, and corners with 3 Ce and 6 In (In–Br–In 117 to 136°). Through its 6 Br, In2 shares edges with 3 Ce, and corners with 6 In (In–Br–In 117 to 136°). That count leaves out Rb.", "The formation energy is relative to bcc Rb, Ce's fitted energy, tetragonal In and solid Br₂.", "The magnetic order is undecided, since the lowest states are too close to rank with confidence. The spins lie 8.3 Å or more apart and hardly couple, so they would be paramagnetic at all but the lowest temperatures.", "Occupations of the f shells' natural orbitals, out of 1 for each spin, with U = 1 eV on Ce: Ce, majority 1.00, 0.03 × 3, 0.01 × 3 and minority 0.02 × 3, 0.01 × 3, 0.00.", "The band gap is direct, at the zone-boundary point k = (0, 0, 1.5). Both edges of the gap belong to the majority spin. The conduction bands are as low at the zone-boundary point k = (0.5, 0, 0.5), to within 0.01 eV. Here k is in the reciprocal axes of the conventional cell."]}, "run_times": {"relaxation_and_ground_state": ["The learned potential PET-MAD, first guess at the structure, which DFT may not use (10 atoms): 10 s on 4 vCPUs (AMD EPYC).", "r²SCAN+U single point, 9 runs: from 20 s (10 atoms, 16 k-points, spin-polarised, light settings) to 2.9 min (10 atoms, 3×3×3 k-mesh, spin-polarised) on 4 vCPUs (Intel Xeon), summing to 7.7 min.", "r²SCAN+U single point (20 atoms, 16 k-points, spin-polarised, light settings): 32 s on 16 vCPUs (Intel Xeon).", "r²SCAN+U search for the lowest filling of the orbitals, 2 runs (10 atoms, 9 k-points, spin-polarised, light settings): 27 to 49 s each on 4 vCPUs (Intel Xeon).", "r²SCAN+U relaxation, 4 runs (spin-polarised): from 62 s (10 atoms, 98 k-points, 2 steps) to 10 min (20 atoms, 64 k-points, 2 steps) on 16 vCPUs (Intel Xeon), summing to 15 min.", "r²SCAN+U single point with band energies, 2 runs (10 atoms, 128 k-points, spin-polarised): 63 s (bands at 44 k-points) and 76 s (bands at 48 k-points) on 16 vCPUs (Intel Xeon).", "Together these used 5.4 vCPU-hours."]}}